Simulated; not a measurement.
{"formula": "LaCo6Si4", "space_group": "P-6m2", "property": "magnetic ground state among collinear orders", "method": {"name": "r²SCAN", "program": "dft", "known_error": "On metals of V to Ni other than oxides and halides in our tests, it told rightly whether a magnet has a net moment or is an antiferromagnet in 82 of 96, made strong magnets' net moments 14% too large on average, and gave moments to 13 of 22 that have no magnetic order. Its competing phases and elements may have used any of our builds. Put on one zero, their energies agreed within 0.13 meV per atom in nine of ten, but about one magnetic run in fifty ended in another state."}, "notes": ["The moments are spins alone, and a site's is that within a sphere whose radius is about 0.4 of its atom's shortest bond.", "A label such as Co2 counts that element's sites, in the structure's order.", "r²SCAN puts the magnetic metals Cr, Fe and Co too low in energy beside many of their compounds, so one that has been made can seem unstable, most of all where that element is among its competing phases.", "Plain r²SCAN's moments in the antiferromagnetic metals that we tested were about right where the measured ones are large, but 1 to 2 μB too high where those are about 2 μB or less. Plain r²SCAN also gives moments, small or large, to many metals that have no magnetic order."], "caution": "Some of these results are doubtful; see the notes after them.", "values": {"magnetic_order": "antiferromagnetic", "kind_of_order_is_decided_in_this_method": true, "net_moment_μB_per_formula_unit": 0.0, "site_moments_μB": {"Co2": [0.94, -0.94, 0.79, -0.79]}, "list_of_orders": [{"order": "the ground state's order (spins opposed in all of the Co2–Co2 pairs at 3.65 Å and 2/3 at 4.11 Å)", "energy_meV_per_magnetic_atom": -18.6}, {"order": "spins opposed in all of the Co2–Co2 pairs at 3.65 Å and none at 4.11 Å", "energy_meV_per_magnetic_atom": -13.7}, {"order": "spins opposed in none of the Co2–Co2 pairs at 3.65 Å and 2/3 at 4.11 Å (0.6 μB on Co)", "energy_meV_per_magnetic_atom": -7.3}, {"order": "parallel spins (0.3 μB on Co)", "energy_meV_per_magnetic_atom": 0}]}, "structure": {"cell": {"a": 6.623, "c": 3.657}, "sites": [["La", "1a", 0, 0, 0], ["Co", "3j", 0.5347, 0.4653, 0], ["Co", "3k", 0.2081, 0.7919, 0.5], ["Si", "1c", "1/3", "2/3", 0], ["Si", "3k", 0.796, 0.204, 0.5]], "relaxed_in": "r²SCAN", "starting_structure": "a calculated one from the Alexandria database"}, "ground_state": {"method": "r²SCAN", "program": "dft", "energy_above_hull_meV_per_atom": 44}, "notes_on_the_results": {"notes": ["By their coarse meshes of k-points, the list's energies can be several meV off.", "Spins are parallel out to 2.49 Å, and opposed in all of the Co2–Co2 pairs at 3.66 Å and in 2/3 at 4.14 Å. The spins form (101) layers 1.2 to 1.9 Å apart, two up and two down.", "This is the lowest state found from eight collinear starts. The list's distances and energies, per magnetic atom, are from rougher runs with fewer k-points, on the structure relaxed from parallel spins. With the two compared states relaxed and with the full k-points, this state lies 21 meV per magnetic atom below parallel spins. The list leaves out the state without moments, which lies at +7.0. The atoms that count as magnetic here are half of the Co."]}}